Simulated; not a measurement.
{"formula": "Na2Cu3O4", "space_group": "C2/m", "property": "magnetic ground state among collinear orders", "method": {"name": "r²SCAN", "program": "dft", "known_error": "On insulators without a U in our tests, it told rightly whether a magnet has a net moment or is an antiferromagnet in 124 of 135, missed measured ordered moments by 0.4 μB on average, and gave an order to 9 of 22 that really have none. Its competing phases and elements may have used any of our builds. Put on one zero, their energies agreed within 0.13 meV per atom in nine of ten, but about one magnetic run in fifty ended in another state."}, "notes": ["The moments are spins alone, and a site's is that within a sphere whose radius is about 0.4 of its atom's shortest bond.", "A label such as Cu1 counts that element's sites, in the structure's order.", "r²SCAN binds monovalent Cu in oxides too weakly against divalent Cu and the metal, by about 0.1 eV for each Cu atom in our test against measurement. So it makes Cu₂O unstable against CuO and Cu, though the real one is stable."], "caution": "Some of these results are doubtful; see the notes after them.", "structure": {"cell": {"a": 13.39, "b": 2.916, "c": 5.322, "beta": 108.92}, "sites": [["Na", "4i", 0.2975, 0, 0.8035], ["Cu", "2a", 0, 0, 0], ["Cu", "4i", 0.3997, 0, 0.3981], ["O", "4i", 0.1058, 0, 0.3626], ["O", "4i", 0.1195, 0, 0.8588]], "relaxed_in": "r²SCAN", "starting_structure": "a calculated one from the Materials Project"}, "values": {"magnetic_order": "antiferromagnetic", "kind_of_order_is_decided_in_this_method": true, "net_moment_μB_per_formula_unit": 0.0, "site_moments_μB": {"Cu1": [0.56, -0.56], "Cu2": [0.59, -0.59], "O1": [0.11, -0.11], "O2": [0.26, -0.26]}, "list_of_orders": [{"order": "the ground state's order (spins opposed in all of the Cu–Cu pairs at 2.52 Å, none of the other Cu–Cu pairs at 2.92 Å, half of the Cu–Cu pairs at 4.85 Å and all at 5.05 Å)", "energy_meV_per_magnetic_atom": -14.0}, {"order": "spins opposed in all of the Cu–Cu pairs at 2.52 Å, none of the other Cu–Cu pairs at 2.92 Å, half of the Cu–Cu pairs at 4.85 Å and none at 5.05 Å", "energy_meV_per_magnetic_atom": -13.2}, {"order": "spins opposed in none of the Cu–Cu pairs at 2.52 Å, all of the other Cu–Cu pairs at 2.92 Å, half of the Cu–Cu pairs at 4.85 Å and none at 5.05 Å", "energy_meV_per_magnetic_atom": -6.7}, {"order": "parallel spins", "energy_meV_per_magnetic_atom": 0}]}, "ground_state": {"method": "r²SCAN", "program": "dft", "energy_above_hull_meV_per_atom": 39}, "notes_on_the_results": {"notes": ["By their coarse meshes of k-points, the list's energies can be several meV off.", "The crystal's relaxation began in space group Immm with 9 atoms in the primitive cell, and didn't keep that symmetry.", "Spins are opposed in all of the Cu2–Cu2 pairs at 2.55 Å and in none of the Cu1–Cu1 pairs at 2.92 Å.", "This is the lowest state found from 12 collinear starts. The list's distances and energies, per Cu, are from rougher runs with fewer k-points, on the structure relaxed from parallel spins. With the two compared states relaxed and with the full k-points, this state lies 19.7 meV per Cu below parallel spins. The list leaves out further states, from −5.9 up.", "Without a U, the gap in r²SCAN of a compound with moments on an open d shell can be several times too narrow."]}}